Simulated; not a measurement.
{"formula": "CuMg2WO6", "space_group": "P2_1/c", "property": "magnetic ordering temperature, exchange couplings and magnons", "method": {"name": "r²SCAN+U (U = 3 eV on Cu and 3 eV on W) fit to collinear orders' energies, with a classical Monte Carlo", "program": "The DFT code and UppASD 6.0.2", "known_error": "Our tests had too few crystals with such spins to give its error."}, "notes": ["The couplings are from the energies of collinear orders, with the relaxed crystal held. 17 runs were made, in cells of up to 40 atoms. The k-meshes have 24 to 48 points.", "The magnons are from linear spin-wave theory without anisotropy.", "Without a U, this fit gave KCuF₃ five times its measured temperature, so with spins on Cu its temperatures may be far too high.", "The Curie–Weiss temperature is much rougher than an ordering temperature, and can have the wrong sign where couplings compete.", "A coupling's neighbours are the number of such pairs that an atom of its first site has, on average.", "With the same couplings, quantum spins S would have mean-field and Curie–Weiss temperatures (S + 1)/S times as large as these classical ones.", "With a U the couplings and magnons may still be too strong. Classical spins order too low, which can hide that in the temperature.", "The values leave out spin–orbit coupling.", "The remaining notes are on the crystal's structure and ground state.", "In our tests on ten oxides and oxychlorides of divalent Cu, the gap in r²SCAN with a U missed measured ones by 0.4 eV on average, and was from 1.0 too narrow to 0.4 too wide.", "r²SCAN+U can choose the wrong magnetic order, or give one to a crystal that really has none."], "caution": "Some of these results are doubtful; see the notes after them.", "values": {"neel_temperature_K": 15, "mean_field_temperature_K": 32, "curie_weiss_temperature_K": -24, "model_keeps_the_order": true, "magnon_bandwidth_meV": 19, "fastest_magnon_speed_km_per_s": 12, "slowest_magnon_speed_km_per_s": 0.72, "mean_spins_with_what_they_induce_μB": {"Cu": 1.0}, "chief_couplings": [{"pair": "Cu–Cu", "distance_Å": 5.0, "neighbours": 2, "spins": "opposed", "J_meV": -0.31}, {"pair": "Cu–Cu", "distance_Å": 5.11, "neighbours": 2, "spins": "parallel", "J_meV": 0.47}, {"pair": "Cu–Cu", "distance_Å": 5.42, "neighbours": 4, "spins": "parallel", "J_meV": 0.04}, {"pair": "Cu–Cu", "distance_Å": 5.51, "neighbours": 4, "spins": "opposed", "J_meV": 0.01}, {"pair": "Cu–Cu", "distance_Å": 7.15, "neighbours": 2, "spins": "opposed", "J_meV": -3.37}, {"pair": "Cu–Cu", "distance_Å": 8.27, "neighbours": 2, "spins": "opposed", "J_meV": 0.01}]}, "structure": {"cell": {"a": 4.999, "b": 5.114, "c": 9.562, "beta": 120.17}, "sites": [["Cu", "2a", 0, 0, 0], ["Mg", "4e", 0.2033, 0.0406, 0.7198], ["W", "2d", 0.5, 0, 0.5], ["O", "4e", 0.1455, 0.1908, 0.4628], ["O", "4e", 0.2068, 0.711, 0.3887], ["O", "4e", 0.4473, 0.1214, 0.3003]], "relaxed_in": "r²SCAN+U (U = 3 eV on Cu and 3 eV on W)", "starting_structure": "a calculated one from the Materials Project"}, "ground_state": {"method": "r²SCAN+U", "program": "dft", "energy_above_hull_meV_per_atom": 85, "magnetic_order": "antiferromagnetic"}, "notes_on_the_results": {"notes": ["They are fitted to E = −Σ J e·e over pairs of unit vectors, so a positive J favours parallel spins. There are 6 couplings, out to 8.3 Å, which take in those of longer bonds. The fit has no separate term for one bond within that reach, at 7.15 Å, so its coupling is either missing or taken in by others. The fit misses the energies by 0.00 meV per spin, where those energies span 7.7 meV per spin.", "All of one atom's couplings add up to: Cu +8.39 meV. In such a sum each counts as positive where it favours this order. In the model, parallel spins lie 7.3 meV per spin above this order, with the structure held.", "In the model this order is stable against every small turn, so no spiral, canting or other order lies lower.", "In one direction its order has next to no stiffness, since its layers or chains are hardly coupled or since couplings cancel, and a lone layer or chain of such spins never quite orders. So the Monte Carlo's figure is only an estimate: the temperature at which the order spreads across the finite sample that was simulated, or across one of its layers. Whether and where the real crystal orders would depend on its anisotropy and on quantum fluctuations, which are left out."]}, "run_times": {"this_property": ["r²SCAN+U single point, 16 runs (spin-polarised): from 13 s (40 atoms, 24 k-points) to 30 s (40 atoms, 32 k-points) on 16 vCPUs (AMD EPYC), summing to 5.1 min.", "r²SCAN+U single point (20 atoms, 48 k-points, spin-polarised): 20 s on 4 vCPUs (AMD EPYC).", "UppASD, classical Heisenberg Monte Carlo temperature scan with the model's ground state and spin waves (4 spins and 32 couplings per cell, supercells of some thousands of spins): 35 s on 16 vCPUs (Intel Xeon).", "Together these used 92 vCPU-minutes."]}}